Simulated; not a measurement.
{"formula": "MgCd2O3", "space_group": "P-3m1", "property": "refractive index and optical absorption", "method": {"name": "r²SCAN by independent particles, moved to HSE06's gap, without excitons, local fields, phonons or spin–orbit coupling", "program": "dft", "known_error": "In our tests on 54 crystals with direct gaps over 1.2 eV, it missed the refractive index measured below the gap by 3% on average, while Abbe numbers were about a quarter too high, and absorption near the edge was often only half the measured."}, "notes": ["The onsets share the error of HSE06's gap. In our tests on 31 oxides and halides of Zn, Cd, Ga, In, Ge, Sn or Sb, HSE06's gap was nearly always narrower than the measured one, by 0.55 eV on average.", "The remaining notes are on the crystal's structure and ground state.", "The gap of an oxide of Zn, Cd, In or tetravalent Sn in r²SCAN is often half the real one."], "values": {"refractive_index_at_long_wavelengths": 2.09, "electronic_permittivity": 4.37, "refractive_index_at_589_nm": 2.18, "refractive_index_at_589_nm_by_polarisation": {"across c": 2.16, "along c": 2.23}, "birefringence_at_long_wavelengths": 0.056, "birefringence_at_589_nm": 0.061, "abbe_number": null, "onset_of_direct_absorption_at_1_per_μm_eV": 2.98, "onset_above_band_gap_eV": 0.9, "onset_of_direct_absorption_at_10_per_μm_eV": 3.37, "direct_absorption_at_589_nm_per_μm": 0, "efficiency_of_an_ideal_solar_cell_0.5_μm_thick_by_direct_absorption_percent": 4.4}, "structure": {"cell": {"a": 3.197, "c": 8.001}, "sites": [["Mg", "1a", 0, 0, 0], ["Cd", "2d", "1/3", "2/3", 0.3234], ["O", "1b", 0, 0, 0.5], ["O", "2d", "1/3", "2/3", 0.858]], "relaxed_in": "r²SCAN", "starting_structure": "a calculated one from the Open Quantum Materials Database"}, "ground_state": {"method": "r²SCAN", "program": "dft", "energy_above_hull_meV_per_atom": 52, "magnetic_order": "none"}, "notes_on_the_results": {"notes": ["Every transition is moved up by 0.84 eV, which makes the least direct gap 2.11 eV, as in HSE06. The band gap in HSE06 is 2.08 eV, and without phonons nothing is absorbed between the two.", "The transition across r²SCAN's least direct gap, at Γ, is weak: its Kane energy 2|p|²/m is 0.02 eV, as a mean over polarisations (0.03 across c and 0.00 along c). That is summed over the 2 transitions within about 0.03 eV of the lowest. The first transition at that point whose mean Kane energy is 1 eV or more lies 0.91 eV higher.", "Direct absorption that is under 1 per μm, but can still matter in a thick piece, begins at the least direct gap of 2.11 eV.", "The polarisations' onsets lie close together: their spread, from where one reaches 1 per μm to where all do, is 0.02 eV.", "Up to 9 eV, the mean ε₂, smoothed, has peaks of 3.4 at 6.8 eV and 3.4 at 8.6 eV.", "The mean index rises by 0.0922 from 656 to 486 nm, for an Abbe number of 12.9, which doesn't count, since the crystal absorbs at or near those wavelengths.", "Sunlight (AM1.5G) offers 12.9 mA/cm² above the band gap of 2.08 eV, of which a film 500 nm thick on a mirror, with no reflection at its front, absorbs 2.8. With only the radiative loss of a perfect absorber with that gap, a film's efficiency would be 4.4%."]}, "run_times": {"this_property": ["HSE06 single point with band energies (6 atoms, 243 k-points, bands at 4 k-points): 14 s on 16 vCPUs (AMD EPYC).", "r²SCAN single point with independent-particle optics, 2 runs (6 atoms, 243 k-points): 5 s (1 k-point for the optics, 9 empty bands) and 2.7 min (17 empty bands) on 4 vCPUs (AMD EPYC).", "Together these used 15 vCPU-minutes."]}}